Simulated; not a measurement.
{"formula": "Mo3Fe3C", "space_group": "Fd-3m", "property": "magnetic ground state among collinear orders", "method": {"name": "r²SCAN", "program": "dft", "known_error": "On metals of V to Ni other than oxides and halides in our tests, it told rightly whether a magnet has a net moment or is an antiferromagnet in 82 of 96, made strong magnets' net moments 14% too large on average, and gave moments to 13 of 22 that have no magnetic order. Its competing phases and elements may have used one too. Put on one zero, their energies agreed within 0.13 meV per atom in nine of ten, but about one magnetic run in fifty ended in another state."}, "notes": ["The moments are spins alone, and a site's is that within a sphere whose radius is about 0.4 of its atom's shortest bond.", "A label such as Fe1 counts that element's sites, in the structure's order.", "The polarisation is averaged over about 0.1 eV.", "Moments that are too large can reverse the polarisation's sign, as they do in iron.", "r²SCAN puts the magnetic metals Cr, Fe and Co too low in energy beside many of their compounds, so one that has been made can seem unstable, most of all where that element is among its competing phases.", "In our tests r²SCAN made most magnetic metals' net moments too large, a few by over half. A weak moment can be several times too large, and even a large one may not be real."], "caution": "Some of these results are doubtful; see the notes after them.", "structure": {"origin_choice": 2, "cell": {"a": 11.187}, "sites": [["Mo", "48f", 0.4328, 0.125, 0.125], ["Fe", "16c", 0, 0, 0], ["Fe", "32e", 0.207, 0.207, 0.207], ["C", "16d", 0.5, 0.5, 0.5]], "relaxed_in": "r²SCAN", "starting_structure": "a calculated one from the Materials Project"}, "values": {"magnetic_order": "ferromagnetic", "kind_of_order_is_decided_in_this_method": true, "net_moment_μB_per_formula_unit": 7.57, "magnetisation_T": 1.01, "site_moments_μB": {"Mo": -0.04, "Fe1": 2.53, "Fe2": 2.78}, "spin_polarisation_at_fermi_level_percent": 15, "list_of_orders": [{"order": "parallel spins", "energy_meV_per_magnetic_atom": 0}, {"order": "spins opposed in half of the Fe1–Fe2 pairs at 2.41 Å, 2/3 of the Fe1–Fe1 pairs at 3.96 Å and none of the Fe2–Fe2 pairs at 4.07 Å", "energy_meV_per_magnetic_atom": 98}, {"order": "spins opposed in half of the Fe1–Fe2 pairs at 2.41 Å, 2/3 of the Fe1–Fe1 pairs at 3.96 Å and all of the Fe2–Fe2 pairs at 4.07 Å", "energy_meV_per_magnetic_atom": 118}, {"order": "spins opposed in all of the Fe1–Fe2 pairs at 2.41 Å, none of the Fe1–Fe1 pairs at 3.96 Å and none of the Fe2–Fe2 pairs at 4.07 Å", "energy_meV_per_magnetic_atom": 164}]}, "ground_state": {"method": "r²SCAN", "program": "dft", "energy_above_hull_meV_per_atom": 59}, "notes_on_the_results": {"notes": ["By their coarse meshes of k-points, the list's energies can be several meV off.", "This is the lowest state found from 11 collinear starts. The list's distances and energies, per Fe, are from rougher runs with fewer k-points, on the structure relaxed from parallel spins. With the two compared states relaxed and with the full k-points, the best other state lies 80 meV per Fe higher. The list leaves out further states, from +118 up."]}}